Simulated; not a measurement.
{"formula": "LaGa4Al", "space_group": "Cmcm", "property": "relaxed structure and formation energy", "method": {"name": "r²SCAN", "program": "dft", "known_error": "On alloys and other crystals with few anions or none in our tests, it missed measured formation enthalpies by 0.05 eV per atom and volumes by 1.5% on average. Its competing phases and elements may have used any of our builds. Put on one zero, their energies agreed within 0.13 meV per atom in nine of ten, but about one magnetic run in fifty ended in another state."}, "notes": ["A learned potential took the relaxation's first steps, and DFT finished it. No distortion of lower symmetry was looked for, except any that an order of spins or orbitals brings, so the crystal may be unstable against one.", "The hull is built from a list of measured and predicted phases of these elements, in the same method. Most of those were relaxed by a learned potential and then loosely by DFT, which in a few left the potential's cell as it was.", "The states at the Fermi level are averaged over about 0.1 eV.", "A label such as Ga1 counts that element's sites, in the structure's order.", "The formation energy is relative to double hcp La, α-Ga and fcc Al.", "Our list of phases has no other structure of this formula, so none was compared."], "structure": {"cell": {"a": 4.452, "b": 16.625, "c": 6.56}, "sites": [["La", "4c", 0, 0.3869, 0.25], ["Ga", "4a", 0, 0, 0], ["Ga", "4c", 0, 0.569, 0.25], ["Ga", "8f", 0, 0.1725, 0.0565], ["Al", "4c", 0, 0.7246, 0.25]], "relaxed_in": "r²SCAN", "before_relaxation": {"source": "a calculated one from the Alexandria database", "space_group": "Cmcm", "cell": {"a": 4.483, "b": 16.714, "c": 6.628}, "sites": [["La", "4c", 0, 0.3853, 0.25], ["Ga", "4a", 0, 0, 0], ["Ga", "4c", 0, 0.5672, 0.25], ["Ga", "8f", 0, 0.1734, 0.0543], ["Al", "4c", 0, 0.7239, 0.25]]}}, "values": {"formation_energy_eV_per_atom": -0.356, "energy_above_hull_meV_per_atom": 119, "cohesive_energy_eV_per_atom": 3.5, "band_gap_eV": 0.0, "states_at_fermi_level_per_eV_per_atom": 0.39, "unenhanced_sommerfeld_coefficient_mJ_per_K2_per_mol_of_atoms": 0.91, "density_g_per_cm3": 6.09, "volume_Å3_per_atom": 20.23, "magnetic_order": "none", "dimensions_of_bonding": 3, "is_polar": false, "nearest_neighbours_Å": {"Ga–Ga": 2.54, "Ga–Al": 2.59, "La–Ga": 3.03}, "neighbours": {"La": "11 Ga at 3.03 to 3.36 Å and 2 Al at 3.50 Å", "Ga1": "8 Ga (2 at 2.89, 4 at 2.99 and 2 at 3.28 Å) and 4 La at 3.34 Å [cuboctahedron]", "Ga2": "1 Al at 2.59 Å, 8 Ga (4 at 2.99 and 4 at 3.09 Å) and 3 La (1 at 3.03 and 2 at 3.36 Å) [distorted cuboctahedron]", "Ga3": "4 Ga (1 at 2.54, 1 at 2.89 and 2 at 3.09 Å), 3 Al (1 at 2.64 and 2 at 2.70 Å) and 2 La at 3.16 Å", "Al": "7 Ga (1 at 2.59, 2 at 2.64 and 4 at 2.70 Å) and 2 La at 3.50 Å"}, "lowest_mixture_of_other_formulas": [{"formula": "LaGa6", "space_group": "C2/m", "share_of_atoms": 0.583, "formation_energy_eV_per_atom": -0.419, "structure_is_from": "our own calculations"}, {"formula": "LaGa2Al2", "space_group": "I4/mmm", "share_of_atoms": 0.417, "formation_energy_eV_per_atom": -0.551, "structure_is_from": "the Materials Project"}], "energy_above_that_mixture_meV_per_atom": 119}, "notes_on_the_results": {"notes": ["No moments survive from a start with parallel spins."]}, "run_times": {"relaxation_and_ground_state": ["The learned potential PET-MAD, first guess at the structure, which DFT may not use (12 atoms): 10 s on 4 vCPUs (AMD EPYC).", "r²SCAN single point, 4 runs (12 atoms): from 9 s (160 k-points, light settings) to 24 s (48 k-points, spin-polarised) on 4 vCPUs (Intel Xeon), summing to 69 s.", "r²SCAN relaxation (12 atoms, 162 k-points, 6 steps): 26 s on 16 vCPUs (Intel Xeon).", "r²SCAN single point with band energies (12 atoms, 200 k-points, bands at 175 k-points): 17 s on 16 vCPUs (Intel Xeon).", "Together these used 17 vCPU-minutes."]}}